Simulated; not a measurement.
{"formula": "MgCdTe2", "space_group": "P-4m2", "property": "doping limits", "method": {"name": "r²SCAN+rVV10 supercells of the charged native defects, at one k-point, corrected for their size, and set against HSE06's band edges", "program": "VASP 6.6.1, with our DFT code for the band edges and the permittivity, and pydefect 0.10.1 for the correction", "known_error": "Where two crystals' limits differed by 0.75 eV or more, the one with the lower value had reached the higher measured carrier density in 26 of 26 p-type pairs, mostly against three oxides, and 36 of 47 n-type ones, and in wide gaps the limits can be too hopeful by 0.7 eV or more."}, "notes": ["The limits are from vacancies of Mg, Cd and Te; interstitial Mg, Cd and Te; the antisites Te on Mg, Te on Cd, Mg on Te and Cd on Te. Net charges are in brackets, with any spin. With its electrons paired, each is taken at its usual charges, or, if it has none, at growing charges of both signs, up to one that is too great for it, and beyond 4 only as far as its ions' full charges lead. Unpaired electrons are tried where one of those states has a level for them. A listed state needn't be the defect's stable one anywhere in the gap, and at a high charge may include carriers that the host traps beside it. The supercell has 48 atoms, and its images lie 12.1 Å apart. There, at one mean-value k-point, away from Γ, VASP relaxed 51 defect structures with PBEsol, and then, with r²SCAN+rVV10, each defect's best at each charge that it held. A relaxation stops, often at its first step in the second functional, once it is predicted to gain under 4 meV more in the first or 8 meV in the second, and that gain is counted. One that runs out of steps may have up to 50 meV left. The size correction (after Kumagai and Oba) uses a static permittivity of 8.6 to 8.7 by axis.", "A limit is the Fermi level at which the first of these native defects costs nothing, and says nothing of whether a dopant dissolves or is shallow.", "The remaining notes are on the crystal's structure and ground state.", "The gap in r²SCAN+rVV10 is typically 20 to 30% too narrow, by our tests.", "With spin–orbit coupling a gap in r²SCAN+rVV10 is usually too narrow, so it needn't be nearer the real one than the gap without."], "caution": "Some of these results are doubtful; see the notes after them.", "values": {"host_band_gap_eV": 2.37, "p_type_limit_above_valence_band_eV": 0.11, "n_type_limit_below_conduction_band_eV": 0.02, "growth_for_these_limits": "the best for each doping"}, "structure": {"cell": {"a": 4.589, "c": 6.454}, "sites": [["Mg", "1a", 0, 0, 0], ["Cd", "1c", 0.5, 0.5, 0.5], ["Te", "2g", 0, 0.5, 0.2445]], "relaxed_in": "r²SCAN+rVV10", "starting_structure": "a calculated one from the Materials Project"}, "ground_state": {"method": "r²SCAN+rVV10", "program": "our DFT code", "energy_above_hull_meV_per_atom": 3, "magnetic_order": "none"}, "notes_on_the_results": {"notes": ["Aligned by the mean electrostatic potential, HSE06's valence-band top lies 0.25 eV below r²SCAN+rVV10's, and its conduction-band bottom 0.12 eV above r²SCAN+rVV10's, whose gap is 2.00 eV with the supercell's settings. These values leave out spin–orbit coupling, which narrows the ground state's gap by 0.25 eV. The chemical potentials are bounded by the crystal's competing phases, calculated in our DFT code with r²SCAN+rVV10 at 0 K. Any lower form of its own formula is ignored. These energies put the crystal 3 meV per atom above its competing phases of other formulas, which is within the functional's error, so it is taken as level with them, which narrows the chemical potentials' range or fixes them.", "p-type limit: 0.11 eV, counted from the valence-band top into the gap. With the Fermi level there, interstitial Mg (2+) costs nothing. By HSE06's edges that is too near the edge to tell whether p-type doping is hindered. This is with chemical potentials, counted from the elements at 0 K, of −1.97 eV for Mg, −0.95 eV for Cd and −0.09 eV for Te, in equilibrium with solid CdTe from the Materials Project, solid MgTe from the Materials Project and solid MgTe₂ from the Materials Project.", "In that growth, with the Fermi level at the valence-band top, the formation energies, in the order in which the donors would pin it, are −0.23 eV for interstitial Mg (2+), −0.05 eV for interstitial Cd (2+), 0.61 eV for Te on Mg (2+), 0.69 eV for Te on Cd (2+), 0.97 eV for the Te vacancy (2+), 2.50 eV for Mg on Te (4+), 2.68 eV for Cd on Te (4+), 2.48 eV for Cd on Te (3+, spin 1/2), 0.94 eV for Te on Mg (+, spin 1/2), 0.96 eV for Te on Cd (+, spin 1/2), 2.88 eV for Mg on Te (3+, spin 1/2), 2.16 eV for Cd on Te (2+), 2.97 eV for Mg on Te (2+), 1.52 eV for interstitial Cd (+, spin 1/2), 3.36 eV for the Te vacancy (+, spin 1/2), 3.39 eV for Cd on Te (+, spin 1/2) and 4.14 eV for Mg on Te (+, spin 1/2). Where a defect costs more at a greater charge, by these energies it never takes that charge with the Fermi level in the gap. Interstitial Mg (2+) has 4 Te at 2.78 Å, 2 Cd at 3.36 Å and 4 Mg at 3.39 Å.", "n-type limit: 0.02 eV, counted from the conduction-band bottom into the gap. With the Fermi level there, the Mg vacancy (2−) costs nothing. By HSE06's edges that is too near the edge to tell whether n-type doping is hindered. This is with chemical potentials, counted from the elements at 0 K, of −1.03 eV for Mg, 0.00 eV for Cd and −1.03 eV for Te, in equilibrium with elemental Cd, solid CdTe from the Materials Project and solid MgTe from the Materials Project.", "In that growth, with the Fermi level at the conduction-band bottom, the formation energies, in the order in which the acceptors would pin it, are −0.04 eV for the Mg vacancy (2−), 0.04 eV for the Cd vacancy (2−), 1.70 eV for the Te vacancy (2−), 4.70 eV for Cd on Te (4−), 3.53 eV for Cd on Te (3−, spin 1/2), 2.61 eV for Cd on Te (2−), 2.81 eV for interstitial Te (2−), 4.39 eV for Mg on Te (3−, spin 1/2), 5.86 eV for Mg on Te (4−), 1.60 eV for the Mg vacancy (−, spin 1/2), 1.68 eV for the Cd vacancy (−, spin 1/2), 3.77 eV for Mg on Te (2−), 1.94 eV for the Te vacancy (−, spin 1/2), 2.54 eV for Cd on Te (−, spin 1/2), 2.96 eV for interstitial Te (−, spin 1/2) and 3.57 eV for Mg on Te (−, spin 1/2). Where a defect costs more at a greater charge, by these energies it never takes that charge with the Fermi level in the gap. Around the Mg vacancy (2−), its 4 nearest Te (at first 2.78 Å away) move about 0.25 Å inwards.", "Te on Mg (4+), Te on Mg (3+), Te on Cd (4+) and Te on Cd (3+) are left out, since each doesn't hold that charge here, and takes electrons from the valence band or from distant atoms. Whether a defect holds a charge was tested only in PBEsol or r²SCAN, so a state that is left out might be held with the Fermi level between r²SCAN's band edge and HSE06's. The p-type limit lies beyond r²SCAN's own band edge, so such a state could pin the Fermi level sooner. A hole or an electron in a wide orbital that is made of a band's own states is taken to move with that band's edge from r²SCAN to HSE06. The formation energies above include that change, which is 0.12 eV for the Te vacancy (+, spin 1/2), 0.25 eV for the Mg vacancy (−, spin 1/2), 0.25 eV for the Cd vacancy (−, spin 1/2), 0.23 eV for Mg on Te (4−) and 0.12 eV for Mg on Te (3−, spin 1/2)."]}, "run_times": {"this_property": ["Our DFT code, r²SCAN single point, 2 runs (4 atoms): 6 s (64 k-points) and 6 s (256 k-points) on 4 vCPUs (AMD EPYC).", "Our DFT code, r²SCAN single point with band energies, 3 runs (4 atoms): from 4 s (245 k-points, bands at 4 k-points) to 9 s (64 k-points, bands at 66 k-points) on 4 vCPUs, summing to 19 s.", "Our DFT code, HSE06 single point with band energies (4 atoms, 64 k-points, bands at 1 k-point): 11 s on 16 vCPUs (AMD EPYC).", "Our DFT code, r²SCAN DFPT Γ-point phonons, permittivity and Born charges with their ground state (4 atoms, 108 k-points, further k-points of its own for the field's response): 1.9 min on 4 vCPUs (Intel Xeon Platinum 8259CL).", "pydefect, finite-size charge corrections, 84 runs: 1 to 3 s each on 4 vCPUs, summing to 2.9 min.", "Its runs, timed or not, include those on the perfect crystal, and any on an element, but not those behind its hull of competing phases."]}}